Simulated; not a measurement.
{"subject": "Segregation of S in place of Al to the metastable form of the coincidence interface of Al3Sc(111) with N-terminated wurtzite AlN(000-1)", "series": ["Guests in place of Al at the metastable form of the coincidence interface of Al3Sc(111) with N-terminated wurtzite AlN(000-1), in which the guest changes", "S in place of Al at the interfaces of Al3Sc (L12), in which the other material or the faces that meet changes"], "method": "Plane-wave PAW r²SCAN, at a cutoff of 510 eV, with no spin–orbit coupling, zero-point energy or entropy. The periodic cell has 212 sites and one guest for every 1.16 nm² of the interface, 11.6 Å from its images. Its size is fixed, and its second interface, whose atoms are held, is 16.5 Å away across the Al3Sc. The learned potential PET-MAD proposed forms at the interface from 95 starts. r²SCAN relaxed 7 of those forms, mostly the likeliest to be lowest. The perfect crystal, in a cell of 108 sites, was searched likewise. Throughout, the perfect crystal included, the guest replaces one Al atom. It may prefer another sort of site, which isn't compared here. A guest beside a vacancy wasn't tried, and a large one may lie lower there. Nor was it tried on the sites of the AlN or inside that, where it may lie lower. Relaxations ran to 0.015 eV/Å, looser than the program's default, on 4 k-points with a Gaussian smearing of 0.25 eV. Each energy is a single point on 20 k-points, at a smearing of 0.15 eV, with a search for lower electronic states, extrapolated to no smearing. In those the program solves a few k-points and interpolates to the rest, which isn't its default, and the search's trials take a coarser mesh. The other cells' meshes are about as dense. The other methods are such single points on r²SCAN's lowest structures, scaled to their own volume of Al3Sc: PBEsol (480 eV, lengths × 0.9961) and RPBE (480 eV, lengths × 1.0128). Neighbours are an element's atoms up to 1.25 times as far as its nearest. A Bader charge is left out where the program warned that the basins are ill-defined. A segregation energy is a form's energy less that of the guest's lowest form in the perfect crystal, so a negative one means that the interface binds it. Whether the guest would dissolve or precipitate isn't tested.", "known_errors": "In our tests on 6 cases at interfaces, twice the area moved the lowest segregation energy by 0.04 eV on average (8% of the mean size, and at most 0.11 eV), and the change in the work of separation by 0.07 eV on average (8% of the mean size, and at most 0.18 eV). Harder searches on other potentials found a form over 0.05 eV lower, in the bulk or at the interface, in none of 20 random cases, and on the faces in 4 of 20. None of those tests had a compound wire or SiO2. ", "lab_check": "Too few measurements could be compared to pass or fail our segregation energies at interfaces. Against the only one, a loosely measured enthalpy at Al's interface with Al₂O₃, r²SCAN bound the guest too weakly, by 57% of the measured size.", "clean_interface": {"method": "r²SCAN", "surface_cells_of_wire_and_partner": [4, 13], "angle_between_their_shortest_lattice_vectors_deg": 13.9, "wire_strain_percent": 0, "partner_principal_strains_percent": [3.2, 3.2], "wire_thickness_A": 16.5, "partner_thickness_A": 10.2, "wire_atoms_in_a_full_layer": 16, "wire_atoms_added_at_the_interface": 12, "wires_outer_layers": [{"atoms": 13, "spacing_from_the_partners_first_layer_A": 1.98}], "pairs_across_the_interface": {"Al-Al": {"shortest_A": 2.92}, "Al-N": {"shortest_A": 1.94, "within_2.3_A": {"pairs_per_nm2": 7.8, "mean_A": 1.95}}, "Sc-Al": {"shortest_A": 3.03, "within_3.49_A": {"pairs_per_nm2": 10.4, "mean_A": 3.23}}, "Sc-N": {"shortest_A": 2.09, "within_2.89_A": {"pairs_per_nm2": 3.5, "mean_A": 2.12}}}, "work_of_separation_J_m2": 3.6, "parted_face": "The faces keep the interface's own arrangement or number of atoms, so they aren't both perfect.", "work_of_adhesion_against_a_perfect_face_J_m2": 3.08, "work_of_parting_one_layer_within_the_wire_J_m2": 1.9, "found_by": "learned potentials' searches over translations and the number of the wire's formula units, with the lowest forms relaxed in r²SCAN. The orientation and termination were chosen, and the interface was kept sharp.", "antisites": "The clean interface already has Al on a site of the crystal's Sc (0.9 Å from the plane). Sites here are named by their atoms in the clean cell. So a guest or vacancy in such an atom's place is really on the other sublattice, and its binding includes that antisite's removal, while the other element in its place restores the crystal's order."}, "doubts": ["Some of these results are doubtful; see the notes after them."], "in_the_perfect_crystal": [{"form": "in place of Al", "r²SCAN": {"site_without_the_guest": {"neighbours": "4 Sc at a mean 2.89 Å and 8 Al at a mean 2.89 Å", "Voronoi_volume_A3": 17.1}, "guest_off_that_site_A": 0.51, "guest_to_neighbours_A": {"Al": [2.64, 2.64, 2.65, 2.65], "Sc": [2.81, 2.82, 2.82, 2.84]}, "guest_Voronoi_volume_A3": 17.0, "largest_move_of_the_host_A": 0.12, "guest_Bader_charge_e": -1.68}}], "at_the_interface": [{"form": "off its site, 1.7 Å from the plane, with one Al site left empty 1.5 Å away", "such_places_per_nm2": 0.86, "r²SCAN": {"site_without_the_guest": {"neighbours": "1 N at a mean 1.97 Å and 8 Al at a mean 3.01 Å", "Voronoi_volume_A3": 18.5}, "guest_off_that_site_A": 1.52, "guest_to_neighbours_A": {"Al": [2.4, 2.46], "Sc": [2.47, 2.5, 2.55], "N": [3.04, 3.35, 3.48]}, "guest_Voronoi_volume_A3": 17.8, "largest_move_of_the_host_A": 1.19, "guest_Bader_charge_e": -1.67, "segregation_energy_eV": -2.28}}, {"form": "in place of Al, 2.4 Å from the plane (the roomiest site)", "such_places_per_nm2": 0.86, "r²SCAN": {"site_without_the_guest": {"neighbours": "6 Al at a mean 2.89 Å and 5 Sc at a mean 3.04 Å", "Voronoi_volume_A3": 18.9}, "guest_off_that_site_A": 1.39, "guest_to_neighbours_A": {"Al": [2.4], "Sc": [2.44, 2.44, 2.53]}, "guest_Voronoi_volume_A3": 20.3, "largest_move_of_the_host_A": 0.38, "guest_Bader_charge_e": -1.56, "segregation_energy_eV": -2.02}}, {"form": "in place of Al, 1.7 Å from the plane", "such_places_per_nm2": 0.86, "r²SCAN": {"site_without_the_guest": {"neighbours": "1 N at a mean 1.94 Å and 7 Al at a mean 2.93 Å", "Voronoi_volume_A3": 18.2}, "guest_off_that_site_A": 1.45, "guest_to_neighbours_A": {"Al": [2.33, 2.39], "Sc": [2.47, 2.48], "N": [3.22, 3.35, 3.46]}, "guest_Voronoi_volume_A3": 20.1, "largest_move_of_the_host_A": 0.41, "guest_Bader_charge_e": -1.64, "segregation_energy_eV": -1.96}}, {"form": "off its site, 2.9 Å from the plane, with one Al site left empty 2.7 Å away", "such_places_per_nm2": 0.86, "r²SCAN": {"site_without_the_guest": {"neighbours": "7 Al at a mean 2.87 Å and 3 Sc at a mean 2.89 Å", "Voronoi_volume_A3": 17.9}, "guest_off_that_site_A": 2.66, "guest_to_neighbours_A": {"Al": [2.34, 2.35], "Sc": [2.53, 2.56, 2.75, 2.77]}, "guest_Voronoi_volume_A3": 16.8, "largest_move_of_the_host_A": 1.62, "segregation_energy_eV": -1.9}}, {"form": "off its site, 1.5 Å from the plane, with one Al site left empty 1.6 Å away", "such_places_per_nm2": 0.86, "r²SCAN": {"site_without_the_guest": {"neighbours": "1 N at a mean 1.94 Å", "Voronoi_volume_A3": 17.5}, "guest_off_that_site_A": 1.58, "guest_to_neighbours_A": {"Al": [2.39, 2.64], "Sc": [2.51, 2.54, 2.57], "N": [3.15, 3.36, 3.55]}, "guest_Voronoi_volume_A3": 19.4, "largest_move_of_the_host_A": 0.61, "guest_Bader_charge_e": -1.62, "segregation_energy_eV": -1.85}}, {"form": "in place of Al, 3.3 Å from the plane", "such_places_per_nm2": 0.86, "r²SCAN": {"site_without_the_guest": {"neighbours": "7 Al at a mean 2.88 Å and 3 Sc at a mean 2.85 Å", "Voronoi_volume_A3": 18.1}, "guest_off_that_site_A": 1.05, "guest_to_neighbours_A": {"Al": [2.4, 2.48, 2.62], "Sc": [2.58, 2.63, 2.99]}, "guest_Voronoi_volume_A3": 18.4, "largest_move_of_the_host_A": 0.42, "guest_Bader_charge_e": -1.77, "segregation_energy_eV": -1.67}}, {"form": "in place of Al, 1.3 Å from the plane (the tightest site)", "such_places_per_nm2": 0.86, "r²SCAN": {"site_without_the_guest": {"neighbours": "1 N at a mean 1.95 Å", "Voronoi_volume_A3": 17.2}, "guest_off_that_site_A": 0.63, "guest_to_neighbours_A": {"Al": [2.4, 2.56, 2.95], "Sc": [2.53, 2.71], "N": [2.9, 3.47]}, "guest_Voronoi_volume_A3": 18.9, "largest_move_of_the_host_A": 0.53, "segregation_energy_eV": -1.02}}], "lowest_form": {"segregation_energy_eV": {"r²SCAN": -2.28, "PBEsol": -1.84, "RPBE": -1.84}, "agreement": "The methods agree on the sign. In r²SCAN, PBEsol and RPBE the interface binds the guest. They span 0.44 eV, or 19% of the largest."}, "cohesion": {"method": "The cell is parted between its two materials by 13 Å of vacuum, with a dipole correction, and relaxed. The change in the work of separation is the guest's energy on the faces less that in its lowest form at the interface (Rice and Wang's measure), so a positive one strengthens it and a negative one embrittles it. This is ideal brittle parting, with no plasticity, and it matters only as far as the guest gathers there. r²SCAN relaxed 5 of the potential's forms on the faces. The two materials stay joined at the cell's second interface.", "lab_check": "This sort missed its lab check, of the sign of a guest's effect on adhesion. With the guest in the lowest form that counted on either face, r²SCAN (in some cases r²SCAN+rVV10) had the right sign in 12 of 13 cases where it lowers a measured adhesion, and in 6 of 11 where it raises one (3 of 11 before we found values on oxides' faces unsound, and stopped counting them). With the guest kept on the wire's face those were 9 of 13 and 9 of 11. Most of the measurements are loose, and a bare face can be far more reactive than a real one.", "doubts": ["Some of these results are doubtful; see the notes after them."], "with_the_guest_on_the_face_of_the_wire": {"form": "0.5 Å beyond the outermost plane of the face of Al3Sc, with one Al site left empty 1.8 Å away", "r²SCAN": {"site_without_the_guest": {"neighbours": "4 Al at a mean 2.91 Å and 2 Sc at a mean 2.98 Å"}, "guest_off_that_site_A": 1.75, "guest_to_neighbours_A": {"Al": [2.22], "Sc": [2.57, 2.72]}, "largest_move_of_the_host_A": 0.51, "change_in_work_function_eV": 0.0, "segregation_energy_eV": -3.4}, "change_in_work_of_separation_eV_per_guest": {"r²SCAN": -1.13, "PBEsol": -1.02, "RPBE": -1.25}, "at_this_coverage": {"r²SCAN": {"J_m2": -0.16, "percent_of_the_clean_work": -4.3}}, "agreement": "The methods agree on the sign. In r²SCAN, PBEsol and RPBE it lowers the work of this parting, which may not be the easiest. They span 0.23 eV, or 18% of the largest."}, "with_the_guest_on_the_face_of_the_other_material": "No form there counted, so there's no value, though that parting may be the easier one.", "notes_on_the_results": {"doubts": ["In r²SCAN, PBEsol and RPBE, on the faces, the cell without the guest is magnetic, and the guest can change its moments.", "The clean Al3Sc parts more easily within itself, so this isn't where the joint would break, and its own atoms may also gain by staying on the other face.", "So its faces are metastable, and the value of a guest that disturbs them is unsure by up to about 1.0 eV."]}}, "structure": {"about": "The lowest form at the interface, relaxed in r²SCAN, in Å, from the guest outwards. The interface is normal to z.", "cell": [[11.558, 0.0, 0.0], [-5.779, 10.01, 0.0], [0.389, -1.811, 26.69]], "atoms": "S 0.00 0.00 0.00; Al 0.28 1.53 -1.83; Al -1.20 -0.93 -1.94; Sc 2.03 -1.34 0.39; Sc -1.29 -2.05 0.60; Sc 1.12 2.09 0.93; N -0.31 1.34 2.72; N 1.85 -1.06 2.59; Al -2.58 1.57 -1.55; N -1.30 -1.80 2.68; Al -1.69 0.06 3.14; Al 1.39 0.69 3.27; Al 3.10 1.36 -1.44; Al 0.26 -3.27 -1.69; Al -3.77 0.71 0.72; Al 0.51 -2.31 3.15; N 2.60 2.05 2.64; Sc -1.20 0.73 -4.09; Al 1.75 0.65 -3.91; Al -2.67 3.40 0.72; Al 0.32 -1.78 -4.02; N -3.49 0.54 2.65; Al 0.97 -4.28 0.65; Sc -1.13 4.05 -1.64; Al -0.85 3.08 3.20; Sc -4.11 -0.94 -1.63; Al 1.77 3.93 -1.41; Al -2.64 -3.40 -1.54; Al 4.39 -1.14 -1.80; Al 3.04 -3.47 -1.58; Al 0.35 4.84 0.71; Sc 4.92 -0.02 0.64; N 0.92 -4.14 2.59; Al 3.61 -1.53 3.16; N 0.48 4.36 2.62; Al 0.27 3.22 -4.04; Al -2.65 -3.06 3.21; N -2.61 3.59 2.66; Al -2.66 -1.80 -4.08; Al 4.28 -3.13 0.76; N 1.38 0.74 5.14; Al 3.11 -1.81 -4.02; N -1.75 0.03 5.10; Al 2.23 3.84 3.22; Al -2.48 -4.94 0.74; N 0.48 -2.31 5.07; Al -3.97 2.32 3.18; N 4.93 -0.19 2.72; Al 4.40 1.61 3.19; Al -4.07 0.72 -3.98; Al -2.62 3.21 -3.98; Al -0.40 1.30 5.60; Al -4.84 -0.72 3.22; Al -5.47 1.56 -1.59; N 4.05 -3.36 2.67; Al -4.03 4.03 -1.58; Al 3.17 3.17 -3.92; Al -1.16 -4.29 -3.97; N -2.24 -4.87 2.65; Al -1.30 -1.79 5.59; Al 1.81 -1.04 5.65; N -0.86 3.11 5.11; Sc 1.72 -4.34 -4.01; Sc 4.63 0.71 -4.01; Al 2.71 -4.63 3.17; Al -5.49 2.95 0.75; Al 0.31 -0.15 -6.38; N 3.59 -1.54 5.08; N -2.65 -3.07 5.11; Al 2.68 2.07 5.65; Al -3.52 0.54 5.66; N 2.23 3.87 5.11; N -3.98 2.33 5.12; Al -2.60 -0.16 -6.40; Al -1.14 2.37 -6.40; N 4.45 1.59 5.09; N -5.78 2.85 2.67; Sc 1.75 2.35 -6.35; Sc -1.14 -2.66 -6.38; Al 0.91 -4.09 5.63; Al 5.95 -3.42 -1.58; N -4.85 -0.73 5.14; Al 3.20 -0.15 -6.37; Al 1.74 -2.67 -6.39; Al 0.46 4.38 5.66; Al -2.64 3.62 5.62; N 2.68 -4.60 5.08; Al 4.89 -0.22 5.59; Al 4.60 -4.29 -4.00; Al 6.02 -1.81 -4.02; Al -5.51 3.21 -3.96; Al -4.43 -2.56 5.63; N -0.39 1.30 7.52; Al 7.18 -2.55 0.77; Al 4.02 -3.32 5.62; Al 5.82 -3.84 3.21; Al -2.21 -4.86 5.64; N 1.79 -1.02 7.55; N -1.31 -1.80 7.50; Sc -4.04 2.36 -6.34; Al -4.04 -2.67 -6.37; Al 0.31 4.86 -6.36; N 7.14 -2.52 2.72; Sc -6.90 4.09 -1.55; Al -1.66 -0.01 8.02; Al 1.37 0.79 8.10; N 2.68 2.08 7.55; Sc 4.63 -2.66 -6.39; Al -6.23 4.64 3.16; Al -5.48 -0.16 -6.37; Al -2.58 4.85 -6.37; Al 0.46 -2.30 8.08; N -3.54 0.54 7.67; Al -5.78 2.87 5.61; N 0.90 -4.09 7.54; N 5.80 -3.84 5.10; Al -0.87 3.08 8.08; N 0.45 4.38 7.55; N -2.64 3.64 7.52; Al -1.12 -0.99 -8.74; Al 0.33 1.52 -8.74; N 4.87 -0.22 7.51; Al 3.56 -1.52 8.08; Sc 1.77 -0.99 -8.75; Al -2.68 -3.06 8.07; N -4.46 -2.57 7.53; N 4.01 -3.32 7.54; Al -2.57 1.52 -8.73; Al 2.23 3.87 8.08; N -2.22 -4.85 7.54; N -6.22 4.66 5.07; Al -4.02 2.44 8.02; Al 4.46 1.58 8.07; Al 0.31 -3.49 -8.75; Al 3.21 1.51 -8.74; Al -4.96 -0.81 8.01; Sc 7.50 -4.33 -3.90; Al 2.68 -4.59 8.08; Sc -4.01 -1.00 -8.76; Al -6.93 2.36 -6.35; Sc -1.12 4.03 -8.76; Al -5.50 4.85 -6.36; Al -0.46 -5.34 8.11; Al -2.57 -3.50 -8.74; Al 1.76 4.02 -8.73; N -5.79 2.89 7.52; Al 3.20 -3.49 -8.75; Al 4.66 -0.99 -8.74; N -1.75 0.01 9.93; N 1.38 0.79 10.04; N 0.43 -2.28 9.98; Al -5.46 1.51 -8.73; Al -4.02 4.02 -8.73; N -0.87 3.06 9.98; Al -3.56 0.54 9.86; Al 5.77 -3.86 8.11; Al -0.43 1.28 10.60; N 3.56 -1.50 9.98; N -2.72 -3.04 9.97; Al 1.78 -1.03 10.58; Al -1.37 -1.79 10.58; N 2.22 3.87 9.97; N -4.00 2.37 9.93; N 4.47 1.61 9.97; N -4.93 -0.75 9.92; Al 2.71 2.12 10.59; Sc -1.08 0.70 -11.09; Al 6.10 -3.49 -8.74; Al 0.35 -1.82 -11.13; Al 1.79 0.67 -11.12; N 2.67 -4.60 9.98; Al 0.90 -4.07 10.58; N -0.47 -5.32 10.05; Al -2.63 3.60 10.58; Al -8.37 4.85 -6.34; Al -2.53 -1.82 -11.15; Al 0.33 3.20 -11.12; Al 4.88 -0.19 10.58; Al 3.22 -1.83 -11.13; Al 3.98 -3.30 10.57; Al -4.48 -2.54 10.59; Al -3.97 0.66 -11.09; Al -2.55 3.20 -11.09; Sc -6.92 4.01 -8.74; Al -2.30 -4.83 10.58; Al 3.23 3.16 -11.14; Sc 4.68 0.64 -11.09; N 5.75 -3.86 10.04; Al -5.77 2.88 10.60; Al -1.12 5.69 -11.15; Sc 1.79 5.68 -11.08; Al -5.46 3.16 -11.09; Al 6.15 -1.83 -11.13; Sc -4.03 5.69 -11.09; Al -0.73 0.56 13.22; Al 0.75 -1.96 13.12; Sc 2.15 0.53 13.22; Al -2.09 -1.95 13.19; Al 0.74 3.08 13.16; Al 6.24 -5.68 10.58; Al -2.18 3.05 13.20; Al 3.66 -1.98 13.12; Sc -3.58 0.52 13.31; Al 3.61 2.99 13.16; Sc -0.66 -4.53 13.22; Al 2.19 -4.49 13.13; Al 5.09 0.47 13.20; Al -6.90 5.65 -11.12; Al -5.04 2.98 13.23; Sc 5.11 -4.44 13.22; Al 6.58 -1.97 13.22; Al 8.03 -4.49 13.15"}, "notes_on_the_results": {"doubts": ["The clean interface is only metastable. "]}, "run_times": ["relaxations with the learned potential PET-MAD, which propose the guest's sites, 3 runs (108 to 212 atoms): 130 to 905 s each on 16 vCPUs (AMD EPYC).", "r²SCAN relaxation, 15 runs (108 to 212 atoms): 79 to 1,468 s each on 8 vCPUs (AMD EPYC, Intel Xeon).", "r²SCAN single point, with a search for lower electronic states, in the DFT code, 2 runs (108 atoms): 355 to 418 s each on 8 vCPUs (AMD EPYC).", "PBEsol stresses of the perfect crystal, for its lattice, in the DFT code (4 atoms): 5 s on 16 vCPUs (AMD EPYC).", "PBEsol single point, with a search for lower electronic states, in the DFT code, 2 runs (108 atoms): 137 to 154 s each on 8 vCPUs (AMD EPYC).", "RPBE stresses of the perfect crystal, for its lattice, in the DFT code (4 atoms): 5 s on 16 vCPUs (AMD EPYC).", "RPBE single point, with a search for lower electronic states, in the DFT code, 2 runs (108 atoms): 140 to 166 s each on 8 vCPUs (AMD EPYC).", "r²SCAN single point, with a search for lower electronic states, in the DFT code, 8 runs (212 atoms): 802 to 1,117 s each on 16 vCPUs (AMD EPYC, Intel Xeon).", "PBEsol single point, with a search for lower electronic states, in the DFT code (212 atoms): 711 s on 16 vCPUs (AMD EPYC).", "PBEsol single point, with a search for lower electronic states, in the DFT code, 2 runs (212 atoms): 20 to 82 s each on one H200.", "RPBE single point, with a search for lower electronic states, in the DFT code (212 atoms): 325 s on 16 vCPUs (AMD EPYC).", "RPBE single point, with a search for lower electronic states, in the DFT code, 2 runs (212 atoms): 22 to 90 s each on one H200.", "r²SCAN relaxation, 10 runs (212 atoms): 672 to 2,776 s each on 16 vCPUs (AMD EPYC, Intel Xeon).", "r²SCAN single point, with a search for lower electronic states, in the DFT code (212 atoms): 120 s on one H200.", "r²SCAN single point, with a search for lower electronic states, in the DFT code, 4 runs (212 atoms): 134 to 178 s each on one H100.", "PBEsol single point, with a search for lower electronic states, in the DFT code, 3 runs (212 atoms): 79 to 104 s each on one H100.", "RPBE single point, with a search for lower electronic states, in the DFT code, 3 runs (212 atoms): 100 to 125 s each on one H100."]}